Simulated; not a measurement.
{"formula": "ZnSbF5", "space_group": "P2_1/c", "property": "electronic permittivity and Born charges", "method": {"name": "HSE06 perturbation theory, with the ions held, on the structure from r²SCAN", "program": "dft", "known_error": "In our tests of HSE06 on 19 crystals without moments, the electronic permittivity was typically 2% from the measured one, and at worst 35% too low."}, "notes": ["The indices and the reflectance, at normal incidence, hold well below the gap and above the vibrations, and the polarisability is by Clausius and Mossotti's relation. A single permittivity is a mean over directions, and the single index and the reflectance follow from the mean electronic permittivity. The principal indices are listed lowest first, and the birefringence is their spread.", "Tensors have x along a and y in the plane of a and b, and a Born tensor is that of the atom at its site's listed position, with a row for each direction of the field. An element's sites are numbered in the structure's order.", "The structure's stability wasn't tested in HSE06.", "The values leave out spin–orbit coupling.", "The remaining notes are on the crystal's structure and ground state.", "The gap of a halide in r²SCAN is typically 25 to 35% too narrow, by our tests."], "caution": "The crystal's structure or ground state is in some doubt; see the notes after the results.", "values": {"electronic_permittivity": 2.6, "refractive_index": 1.61, "principal_refractive_indices": [1.581, 1.625, 1.635], "birefringence": 0.054, "reflectance_below_the_gap": 0.055, "electronic_polarisability_Å3_per_formula_unit": 8.12, "electronic_permittivity_tensor": [[2.66, 0, -0.04], [0, 2.64, 0], [-0.04, 0, 2.51]], "born_charges_e": [{"site": "Zn", "mean": 2.56, "tensor": [[2.7, 0.07, 0.13], [0.02, 2.65, 0.25], [0.02, -0.09, 2.34]]}, {"site": "Sb", "mean": 3.92, "tensor": [[4.06, 0.04, -0.46], [0.07, 4.16, -0.34], [-0.34, -0.63, 3.55]]}, {"site": "F1", "mean": -1.38, "tensor": [[-1.27, -0.62, -0.18], [-0.57, -1.61, -0.5], [-0.06, -0.51, -1.25]]}, {"site": "F2", "mean": -1.24, "tensor": [[-0.83, -0.11, 0], [-0.15, -0.91, -0.4], [-0.07, -0.47, -1.99]]}, {"site": "F3", "mean": -1.27, "tensor": [[-1.57, -0.98, 0.2], [-0.88, -1.55, 0.11], [0.29, 0.25, -0.7]]}, {"site": "F4", "mean": -1.21, "tensor": [[-1.52, -0.97, -0.07], [-0.85, -1.44, -0.02], [-0.18, -0.16, -0.67]]}, {"site": "F5", "mean": -1.38, "tensor": [[-1.58, -0.75, 0.38], [-0.78, -1.29, 0.02], [0.34, 0.02, -1.27]]}]}, "structure": {"cell": {"a": 5.619, "b": 9.998, "c": 8.173, "beta": 121.73}, "sites": [["Zn", "4e", 0.0369, 0.0218, 0.3116], ["Sb", "4e", 0.4487, 0.7246, 0.6708], ["F", "4e", 0.1335, 0.6063, 0.039], ["F", "4e", 0.1982, 0.6799, 0.3926], ["F", "4e", 0.2088, 0.5679, 0.6816], ["F", "4e", 0.3111, 0.0825, 0.8497], ["F", "4e", 0.3515, 0.1484, 0.442]], "relaxed_in": "r²SCAN", "starting_structure": "a calculated one from the Alexandria database"}, "ground_state": {"method": "r²SCAN", "program": "dft", "energy_above_hull_meV_per_atom": 35, "magnetic_order": "none"}, "notes_on_the_results": {"notes": ["The remaining notes are on the crystal's structure and ground state.", "Learned potentials relaxed some other structures of this formula and put them higher, and DFT didn't calculate them, so one may still be lower."]}, "run_times": {"this_property": ["HSE06 single point (28 atoms, 6 k-points): 32 s on 16 vCPUs (Intel Xeon).", "HSE06 DFPT permittivity and Born charges with their ground state (28 atoms, 6 k-points, further k-points of its own for the field's response): 3.2 min on 16 vCPUs (Intel Xeon).", "Together these used 60 vCPU-minutes."]}}